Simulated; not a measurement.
{"formula": "Rh2Ir", "space_group": "I4/mmm", "property": "Bader charges", "method": {"name": "r²SCAN, with Bader's analysis of the density", "program": "our DFT code", "known_error": "In our tests on over 100 crystals, our DFT code's and VASP's mean charges of an element differed by 0.01 e in the median, and by about 0.3 e at most, in perchlorates, where our DFT code's match a calculation with all the electrons."}, "notes": ["A Bader charge is not an oxidation state: in a salt it's usually smaller, and in an alloy it also counts how the atoms share the space.", "Our own script averages the atoms' charges, and gives any maximum of the density on a bond between two like atoms of a non-metal or metalloid to those atoms.", "Electrons between the atoms, as in an electride, count as an atom's unless the density has a maximum there.", "The values leave out spin–orbit coupling."], "caution": "The crystal's structure or ground state is in some doubt; see the notes after the results.", "values": {"mean_charges_e": {"Rh": 0.04, "Ir": -0.08}, "mean_basin_volumes_Å3": {"Rh": 13.5, "Ir": 14.7}}, "structure": {"cell": {"a": 2.697, "c": 11.456}, "sites": [["Rh", "4e", 0, 0, 0.3351], ["Ir", "2a", 0, 0, 0]], "relaxed_in": "r²SCAN", "starting_structure": "a calculated one from the Alexandria database"}, "ground_state": {"method": "r²SCAN", "program": "our DFT code", "energy_above_hull_meV_per_atom": 7, "magnetic_order": "none"}, "notes_on_the_results": {"notes": ["The remaining notes are on the crystal's structure and ground state.", "The crystal lies 7 meV per atom above another structure of this formula, one from Alexandria in space group Immm."]}, "run_times": {"this_property": ["Our DFT code, r²SCAN single point with Bader charges (3 atoms, 5,400 k-points): 13 s on 4 vCPUs (AMD EPYC)."]}}